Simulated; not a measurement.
{"formula": "Mg5Ag6Au", "space_group": "Immm", "property": "orbital make-up of the electronic states", "method": {"name": "r²SCAN, with Löwdin's projections of the states", "program": "our DFT code", "known_error": "In our tests on 61 crystals, our DFT code and VASP agreed within 0.05 eV on a centre and 1 point on a share nine times in ten, but another choice of orbitals often changes a share by 10 to 60% of itself, and typically moves a centre by 0.1 eV, or by 0.3 for an early metal's d and 0.7 for a metal's p."}, "notes": ["Our DFT code projects the states on free atoms' orbitals, made orthogonal by Löwdin's method, and our own script averages over energy, so counts and shares are approximate.", "A shell's centre is the mean energy of the middle 80% of its filled states, over all its element's atoms, and its marks are the means around their 10% and 90% points. Its count includes its share of the bonds, so a formally empty shell has one too.", "Energies are from the Fermi level, and states are counted down to −12 eV. A shell may have gaps between its marks, so its centre is a mean and needn't be a level. Weight in a distant band can pull a mark far out, and the centre too.", "Densities of states are of both spins, and are converged to about 5%, except beside narrow peaks and in dips. Those at the Fermi level are averaged over about 0.1 eV, so beside a steep edge they take in its tail.", "These states are calculated without spin–orbit coupling, which would split Au 5d."], "caution": "Some of these results are doubtful; see the notes after them.", "structure": {"cell": {"a": 4.517, "b": 6.96, "c": 13.526}, "sites": [["Mg", "2a", 0, 0, 0], ["Mg", "4i", 0, 0, 0.3425], ["Mg", "4j", 0.5, 0, 0.1709], ["Ag", "4h", 0, 0.2642, 0.5], ["Ag", "8l", 0, 0.2434, 0.168], ["Au", "2d", 0.5, 0, 0.5]], "relaxed_in": "r²SCAN", "starting_structure": "a calculated one from the Alexandria database"}, "values": {"filled_shells": {"Ag 4d": {"electrons_per_atom": 9.9, "centre_eV": -5.33, "lower_mark_eV": -6.1, "upper_mark_eV": -4.3}, "Au 5d": {"electrons_per_atom": 9.8, "centre_eV": -4.48, "lower_mark_eV": -6.1, "upper_mark_eV": -3.3}}, "states_at_the_fermi_level_per_eV_per_atom": 0.28, "mean_states_per_eV_per_atom_in_ranges_from_the_fermi_level": {"−1.5 to 0 eV": 0.3, "−0.3 to 0 eV": 0.29, "0 to 0.3 eV": 0.27, "0 to 1.5 eV": 0.24}, "shares_at_the_fermi_level_percent": {"Ag 4d": 5, "Au 5d": 2, "the rest": 93}, "states_at_the_fermi_level_per_eV_per_atom_of_its_element": {"Ag 4d": 0.028, "Au 5d": 0.056}}, "ground_state": {"method": "r²SCAN", "program": "our DFT code", "energy_above_hull_meV_per_atom": 56, "magnetic_order": "none"}, "notes_on_the_results": {"notes": ["Within 1.5 eV of the Fermi level the density of states, per eV and atom and averaged over about 0.1 eV, is highest (0.31) at −0.95 eV. Within 1.5 eV of the Fermi level it is lowest (0.20) at +1.15 eV.", "The rest of the states lies in shells that aren't named, such as most elements' outer s, or in no orbital, as between the atoms. At the Fermi level it is so large that the named shells are a poor description. Most metals' empty p shells aren't projected on, so their neighbours' counts and shares take in part of that weight."]}, "run_times": {"this_property": ["Our DFT code, r²SCAN single point with density of states (12 atoms, 8×8×8 k-mesh, 15×15×15 k-mesh for the density of states): 91 s on 16 vCPUs (Intel Xeon)."]}}